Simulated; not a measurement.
{"formula": "PbSnV2O8", "space_group": "C2/m", "property": "Bader charges", "method": {"name": "r²SCAN, with Bader's analysis of the density", "program": "our DFT code", "known_error": "In our tests on over 100 crystals, our DFT code's and VASP's mean charges of an element differed by 0.01 e in the median, and by about 0.3 e at most, in perchlorates, where our DFT code's match a calculation with all the electrons."}, "notes": ["Sites are numbered by element in the order of the structure's list, and are given only where an element's atoms differ by 0.05 e or more.", "A Bader charge is not an oxidation state: in a salt it's usually smaller, and in an alloy it also counts how the atoms share the space.", "Our own script averages the atoms' charges, and gives any maximum of the density on a bond between two like atoms of a non-metal or metalloid to those atoms.", "The values leave out spin–orbit coupling.", "The remaining notes are on the crystal's structure and ground state.", "In our tests on thirteen oxides of pentavalent V, the gap in r²SCAN was from 13% narrower than the measured one to 30% wider, and more often wider."], "structure": {"cell": {"a": 8.655, "b": 5.725, "c": 7.328, "beta": 91.18}, "sites": [["Pb", "2a", 0, 0, 0], ["Sn", "2c", 0, 0, 0.5], ["V", "4i", 0.3656, 0, 0.7208], ["O", "4i", 0.2322, 0, 0.5496], ["O", "4i", 0.2869, 0, 0.923], ["O", "8j", 0.0225, 0.2438, 0.2957]], "relaxed_in": "r²SCAN", "starting_structure": "a calculated one from the Open Quantum Materials Database"}, "values": {"mean_charges_e": {"Pb": 1.56, "Sn": 2.66, "V": 2.27, "O": -1.1}, "charges_of_unlike_sites_e": {"O1": -1.07, "O2": -0.97, "O3": -1.17}, "mean_basin_volumes_Å3": {"Pb": 22.2, "Sn": 9.8, "V": 7.7, "O": 16.5}}, "ground_state": {"method": "r²SCAN", "program": "our DFT code", "energy_above_hull_meV_per_atom": 0, "magnetic_order": "none"}, "run_times": {"this_property": ["Our DFT code, r²SCAN single point with Bader charges (12 atoms, 245 k-points): 14 s on 4 vCPUs (AMD EPYC)."]}}